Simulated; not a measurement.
{"what": "Decomposition of Al(hfac)(CH3)2 in the gas", "formula": "AlC7H7O2F6", "abbreviations": {"hfac": "hexafluoroacetylacetonate, C5HO2F6"}, "about": "The first step by which one uncharged molecule falls into two, in the gas, which competes with atomic layer deposition. Routes of several steps, chains of radicals, reactions between molecules and those on surfaces weren't searched, and any of them can be far faster. The molecule is a precursor, a co-reactant or a possible by-product of a cycle that deposits a conductor, and may never have been made. Formulas show which atoms are joined, and no multiple bonds.", "method": {"program": "The DFT code, in Gaussian basis sets, with all electrons and scalar relativity (X2C), but for the values that are marked as in plane waves.", "search": "The learned potential OrbMol-v2 searched each species' shapes, conformers and spins. It also ranked the breaking of every bond outside a ring, and the usual eliminations, in which an atom or group moves through a ring of up to six to another that then leaves. It sought the saddles of up to six with low products. DFT followed the loss of each ligand from a metal, and what the potential found likeliest of the rest. Retro-ene steps, those that break two bonds of a ring, and most within one alkyl group weren't searched.", "structures": "The lowest few forms of each low spin, and the saddles, were relaxed in PBE0-D3(BJ), which also gave the harmonic vibrations. That used x2c-TZVPPall on C and H, and the energies' basis on other atoms.", "energies": "Single points on those structures, each with a search for lower electronic states, in x2c-TZVPPall (quadruple zeta from K on) with added diffuse functions, and with no counterpoise correction. Open shells are unrestricted, and so is a singlet where that lowers it. Each species has the spin that is lowest in ωB97M-V, which is the main method, and a saddle has the molecule's. ωB97M(2) is a double hybrid, which can fail badly for a partly filled d shell.", "CCSD(T)": "On restricted Hartree–Fock orbitals, in x2c-TZVPPall, plus MP2's change on going to x2c-QZVPPall with added diffuse functions. Hf to Hg instead have cc-pwCVTZ-PP and cc-pwCVQZ-PP, with core potentials. The valence is correlated, with any shells just under it. It isn't extrapolated to a complete basis.", "plane_waves": "Four functionals that are used on metals' surfaces are shown for comparison, and enter no rate. They are PAW single points on the same structures and spins, with 10 Å or more between periodic images, and cutoffs centred on 510 or 570 eV. RPBE has no dispersion, and optB88-vdW is close kin to rev-vdW-DF2, so their agreement shows little.", "thermal_terms": "An ideal gas of rigid rotors with unscaled harmonic vibrations, in one conformer. The entropy of modes under about 100 cm⁻¹ is damped by Grimme's formula. All the methods share these terms, and the spin–orbit shift.", "charges_and_bond_orders": "Intrinsic charges come from the DFT code's own form of intrinsic atomic orbitals, and bond orders are Wiberg–Mayer indices in similar orbitals.", "rates": "A channel with a saddle has transition-state theory's rate, with no tunnelling. One without is a rough ceiling, as no path was calculated: the equilibrium constant, times the rate at which its products would rejoin at every collision of hard spheres 5 Å across. That ceiling and kT/h cap every channel. A barrier to rejoining, a change of spin or the need to line up can make the real rate lower by powers of ten. Each is then slowed to 100 Pa of N2 by Lindemann and Hinshelwood's formula, with strong collisions and harmonic states. They're forward rates alone, and an error of 10 kJ/mol changes one 8-fold at 300 °C. The shared entropies' error can be tenfold too, and isn't in the spread."}, "check_against_measurements": "On 36 measured main-group bond enthalpies (nearly all to H, halogens or alkyls, and none of them to Ga or In), ωB97M-V is off by a mean of 10 kJ/mol (3.1%), and passes the marks that were set beforehand. Those had too few cases like this molecule's fastest channel to check it. Against 5 measured rates of silanes' and aluminium alkyls' eliminations at high pressure, the rates were off by a mean factor of 18.1 in ωB97M-V, 19.8 in PBE0-D3(BJ) and 86.0 in r²SCAN-D4. As free-energy barriers, in ωB97M-V, 8 differences between them of over 0.2 eV (0.68 on average) were 29% off, and 100% had the right sign. So ωB97M-V missed our pass mark (tenfold, with differences under 50% off and 85% right in sign). No transition metal's rate was checked, nor the slowing at low pressure.", "searched": {"starts_of_the_molecule": 28, "channels_ranked_by_the_learned_potential": 15, "saddles_sought": 4, "saddles_that_it_found": 3}, "doubts": ["Some of these results are doubtful; see the notes after them."], "channels": [{"reaction": "Al(hfac)(CH3)2 → Al(hfac)(CH3) + CH3", "how": "a ligand leaves the metal", "products_less_the_molecule": {"enthalpy_at_298_K_kJ_per_mol": {"ωB97M-V": 257.5, "PBE0-D3(BJ)": 247.6, "r²SCAN-D4": 236.4, "ωB97M(2)": 263.1, "CCSD(T)": 249.2}, "agreement": "They agree on its sign, and span 27 kJ/mol, or 10% of ωB97M-V's.", "the_same_in_plane_waves": {"rev-vdW-DF2": 252.0, "r²SCAN+rVV10": 235.7, "optB88-vdW": 249.3, "RPBE": 233.9}, "PBE0-D3(BJ)_entropy_at_298_K_and_1_bar_J_per_mol_K": 154}, "ceiling_on_the_forward_rate_at_300_°C": {"log10_per_s_in_100_Pa_of_N2": {"ωB97M-V": -5.3, "PBE0-D3(BJ)": -4.4, "r²SCAN-D4": -3.4, "ωB97M(2)": -5.8, "CCSD(T)": -4.5}, "in_ωB97M-V": {"at_high_pressure": {"log10_per_s": -5.3, "Arrhenius_energy_kJ_per_mol": 258, "log10_of_the_prefactor_per_s": 18.2}, "log10_of_the_share_of_10_Pa_of_this_reactant_that_this_step_alone_would_split_at_equilibrium": -5.6}}}, {"reaction": "Al(hfac)(CH3)2 → Al(CH3)2 + hfac", "how": "a ligand leaves the metal", "products_less_the_molecule": {"enthalpy_at_298_K_kJ_per_mol": {"ωB97M-V": 589.4, "PBE0-D3(BJ)": 567.0, "r²SCAN-D4": 571.6, "ωB97M(2)": 585.0, "CCSD(T)": 582.1}, "agreement": "They agree on its sign, and span 22 kJ/mol, or 4% of ωB97M-V's.", "the_same_in_plane_waves": {"rev-vdW-DF2": 561.0, "r²SCAN+rVV10": 574.9, "optB88-vdW": 563.8, "RPBE": 506.3}, "PBE0-D3(BJ)_entropy_at_298_K_and_1_bar_J_per_mol_K": 215}, "ceiling_on_the_forward_rate_at_300_°C": {"log10_per_s_in_100_Pa_of_N2": {"ωB97M-V": -32.6, "PBE0-D3(BJ)": -30.6, "r²SCAN-D4": -31.0, "ωB97M(2)": -32.2, "CCSD(T)": -31.9}, "in_ωB97M-V": {"at_high_pressure": {"log10_per_s": -32.6, "Arrhenius_energy_kJ_per_mol": 589, "log10_of_the_prefactor_per_s": 21.0}, "log10_of_the_share_of_10_Pa_of_this_reactant_that_this_step_alone_would_split_at_equilibrium": -19.2}}}, {"reaction": "Al(hfac)(CH3)2 → Al(CF2C(O)CHC(CF3)O)(CH3) + CH3F", "how": "an elimination", "products_less_the_molecule": {"enthalpy_at_298_K_kJ_per_mol": {"ωB97M-V": 143.6, "PBE0-D3(BJ)": 142.9, "r²SCAN-D4": 154.5, "ωB97M(2)": 144.0, "CCSD(T)": 131.8}, "agreement": "They agree on its sign, and span 23 kJ/mol, or 16% of ωB97M-V's.", "the_same_in_plane_waves": {"rev-vdW-DF2": 128.5, "r²SCAN+rVV10": 154.8, "optB88-vdW": 128.7, "RPBE": 113.7}, "PBE0-D3(BJ)_entropy_at_298_K_and_1_bar_J_per_mol_K": 160}, "saddle": "In 48 tries the learned potential found no saddle that joins these, which doesn't show that there is none. It has no rate."}, {"reaction": "Al(hfac)(CH3)2 → Al(hfac)(CH2) + CH4", "how": "an elimination", "products_less_the_molecule": {"enthalpy_at_298_K_kJ_per_mol": {"ωB97M-V": 239.7, "PBE0-D3(BJ)": 229.9, "r²SCAN-D4": 218.9, "ωB97M(2)": 245.0}, "agreement": "They agree on its sign, and span 26 kJ/mol, or 11% of ωB97M-V's.", "the_same_in_plane_waves": {"rev-vdW-DF2": 232.6, "r²SCAN+rVV10": 218.4, "optB88-vdW": 229.2, "RPBE": 214.5}, "PBE0-D3(BJ)_entropy_at_298_K_and_1_bar_J_per_mol_K": 136}, "spin": "Reaching the products' lowest spins needs a change of spin, whose crossing wasn't calculated.", "saddle": "The learned potential found a saddle, but neither PBE0-D3(BJ) nor ωB97M-V gave one from it that joins these. It has no rate."}], "these_channels_together": {"conditions": "10 Pa of the vapour in 100 Pa of N2. In ωB97M-V at 300 °C the fastest is Al(hfac)(CH3)2 → Al(hfac)(CH3) + CH3, which has only a ceiling. It's for single molecules, with no oligomer counted.", "fastest_of_them_at_300_°C": "the same in every method", "log10_of_the_ceiling_on_the_forward_rate_per_s": {"100 °C": {"ωB97M-V": -17.9, "PBE0-D3(BJ)": -16.5, "r²SCAN-D4": -14.9, "ωB97M(2)": -18.7, "CCSD(T)": -16.7}, "200 °C": {"ωB97M-V": -10.3, "PBE0-D3(BJ)": -9.2, "r²SCAN-D4": -7.9, "ωB97M(2)": -10.9, "CCSD(T)": -9.3}, "300 °C": {"ωB97M-V": -5.3, "PBE0-D3(BJ)": -4.4, "r²SCAN-D4": -3.4, "ωB97M(2)": -5.8, "CCSD(T)": -4.5}, "400 °C": {"ωB97M-V": -1.8, "PBE0-D3(BJ)": -1.0, "r²SCAN-D4": -0.2, "ωB97M(2)": -2.2, "CCSD(T)": -1.2}}, "spread_across_methods_in_powers_of_ten": {"100 °C": 3.7, "200 °C": 2.9, "300 °C": 2.4, "400 °C": 2.1}, "°C_at_which_the_ceiling_on_the_forward_rate_reaches_0.01_per_s": {"ωB97M-V": 395, "PBE0-D3(BJ)": 370, "r²SCAN-D4": 340, "ωB97M(2)": 410, "CCSD(T)": 370}, "°C_at_which_Al(hfac)(CH3)2 → Al(hfac)(CH3) + CH3_alone_would_split_1%_of_10_Pa_of_its_reactant_at_equilibrium": {"ωB97M-V": 555, "PBE0-D3(BJ)": 520, "r²SCAN-D4": 485, "ωB97M(2)": 570, "CCSD(T)": 530}}, "species": [{"species": "Al(hfac)(CH3)2", "spin_in_ωB97M-V": "singlet", "in_PBE0-D3(BJ)": {"ligands": [{"ligand": "CH3", "count": 2, "distances_Å": {"Al–C": [1.945]}, "summed_bond_order": 0.81, "intrinsic_charge_e": -0.4}, {"ligand": "hfac", "count": 1, "distances_Å": {"Al–O": [1.877, 1.877]}, "summed_bond_order": 0.9, "intrinsic_charge_e": -0.43}], "centre's_charge_e": {"intrinsic": 1.24, "Bader": 2.42}, "dipole_moment_D": 1.2, "highest_filled_level_eV": -7.49, "orbital_gap_eV": 4.07, "zero_point_energy_kJ_per_mol": 366.5, "entropy_at_298_K_J_per_mol_K": 557, "atoms_Å": "Al 0.000 0.000 0.000; C 1.423 1.229 0.497; H 2.408 0.820 0.255; H 1.422 1.459 1.566; H 1.336 2.180 -0.038; C -0.358 -0.665 -1.792; H -1.211 -1.349 -1.822; H -0.576 0.153 -2.485; H 0.503 -1.204 -2.200; O -1.611 0.625 0.733; C -2.276 0.110 1.665; C -1.962 -1.045 2.371; H -2.613 -1.393 3.155; C -0.805 -1.750 2.062; O 0.037 -1.461 1.178; C -0.462 -3.023 2.849; F 0.705 -2.870 3.469; F -0.366 -4.057 2.018; F -1.385 -3.310 3.766; C -3.556 0.884 2.011; F -3.251 2.129 2.367; F -4.229 0.318 3.012; F -4.354 0.933 0.948"}}, {"species": "Al(hfac)(CH3)", "spin_in_ωB97M-V": "doublet", "in_PBE0-D3(BJ)": {"ligands": [{"ligand": "CH3", "count": 1, "distances_Å": {"Al–C": [1.915]}, "summed_bond_order": 0.89, "intrinsic_charge_e": -0.32}, {"ligand": "hfac", "count": 1, "distances_Å": {"Al–O": [1.718, 1.718]}, "summed_bond_order": 1.38, "intrinsic_charge_e": -1.12}], "centre's_charge_e": {"intrinsic": 1.45, "Bader": 2.42}, "atoms_Å": "Al 0.000 0.000 0.000; C -1.914 0.052 0.009; H -2.311 -0.453 0.892; H -2.326 -0.429 -0.879; H -2.275 1.083 0.036; O 1.019 -0.544 -1.271; C 2.357 -0.522 -1.136; C 3.021 -0.079 -0.008; H 4.100 -0.107 -0.011; C 2.388 0.397 1.123; O 1.053 0.487 1.266; C 3.135 0.869 2.330; F 2.805 0.159 3.421; F 2.857 2.151 2.611; F 4.457 0.768 2.167; C 3.071 -1.033 -2.346; F 4.397 -1.008 -2.189; F 2.720 -2.297 -2.628; F 2.778 -0.304 -3.435"}}, {"species": "CH3", "spin_in_ωB97M-V": "doublet", "in_PBE0-D3(BJ)": {"bond_lengths_Å": {"C–H": [1.08]}, "atoms_Å": "C 0.000 0.000 0.000; H 0.208 0.568 0.894; H -0.318 -1.029 0.076; H 0.110 0.460 -0.970"}}, {"species": "Al(CH3)2", "spin_in_ωB97M-V": "doublet", "in_PBE0-D3(BJ)": {"ligands": [{"ligand": "CH3", "count": 2, "distances_Å": {"Al–C": [1.969]}, "summed_bond_order": 0.87, "intrinsic_charge_e": -0.38}], "centre's_charge_e": {"intrinsic": 0.76, "Bader": 1.49}, "atoms_Å": "Al 0.000 0.000 0.000; C 1.022 0.867 -1.443; H 1.653 1.657 -1.020; H 1.660 0.190 -2.011; H 0.329 1.350 -2.141; C -1.183 1.140 1.086; H -1.712 0.611 1.879; H -0.596 1.945 1.544; H -1.927 1.615 0.437"}}, {"species": "hfac", "spin_in_ωB97M-V": "doublet", "in_PBE0-D3(BJ)": {"bond_lengths_Å": {"C–O": [1.21], "C–C": [1.45, 1.55], "C–H": [1.08], "C–F": [1.32, 1.33, 1.34]}, "atoms_Å": "O 0.000 0.000 0.000; C 0.477 -0.516 -0.986; C -0.218 -1.626 -1.615; H -1.144 -1.882 -1.111; C 0.162 -2.397 -2.779; O 1.160 -2.242 -3.441; C -0.850 -3.508 -3.155; F -0.460 -4.177 -4.219; F -0.988 -4.362 -2.133; F -2.050 -2.968 -3.398; C 1.816 0.031 -1.541; F 2.754 -0.915 -1.517; F 2.228 1.045 -0.800; F 1.662 0.462 -2.792"}}, {"species": "Al(hfac)(CH2)", "spin_in_ωB97M-V": "triplet", "other_low_spins'_electronic_energies_over_it_kJ_per_mol": {"broken-symmetry singlet": {"ωB97M-V": 0.1, "PBE0-D3(BJ)": 0.3, "r²SCAN-D4": 0.1, "ωB97M(2)": 0.3}}, "in_PBE0-D3(BJ)": {"ligands": [{"ligand": "CH2", "count": 1, "distances_Å": {"Al–C": [1.889]}, "summed_bond_order": 0.98, "intrinsic_charge_e": -0.3}, {"ligand": "hfac", "count": 1, "distances_Å": {"Al–O": [1.715, 1.715]}, "summed_bond_order": 1.38, "intrinsic_charge_e": -1.12}], "centre's_charge_e": {"intrinsic": 1.42, "Bader": 2.44}, "atoms_Å": "Al 0.000 0.000 0.000; C -1.412 -0.800 -0.967; H -2.036 -0.254 -1.668; H -1.675 -1.849 -0.879; O 1.043 -0.769 1.123; C 2.011 -0.067 1.741; C 2.250 1.279 1.541; H 3.055 1.738 2.094; C 1.522 2.075 0.677; O 0.494 1.641 -0.074; C 1.809 3.530 0.483; F 2.829 3.942 1.240; F 2.115 3.805 -0.795; F 0.744 4.287 0.790; C 2.820 -0.900 2.684; F 3.773 -0.184 3.287; F 3.418 -1.920 2.051; F 2.053 -1.443 3.643"}}, {"species": "CH4", "spin_in_ωB97M-V": "singlet", "in_PBE0-D3(BJ)": {"bond_lengths_Å": {"C–H": [1.09]}, "atoms_Å": "C 0.000 0.000 0.000; H 0.445 -0.873 -0.475; H -1.022 0.125 -0.354; H -0.004 -0.137 1.080; H 0.582 0.885 -0.251"}}, {"species": "Al(CF2C(O)CHC(CF3)O)(CH3)", "spin_in_ωB97M-V": "singlet", "in_PBE0-D3(BJ)": {"ligands": [{"ligand": "CH3", "count": 1, "distances_Å": {"Al–C": [1.917]}, "summed_bond_order": 0.89, "intrinsic_charge_e": -0.33}, {"ligand": "CF2C(O)CHC(CF3)O", "count": 1, "distances_Å": {"Al–O": [1.704, 1.719]}, "summed_bond_order": 1.4, "intrinsic_charge_e": -1.11}], "centre's_charge_e": {"intrinsic": 1.44, "Bader": 2.43}, "atoms_Å": "Al 0.000 0.000 0.000; C -0.009 -1.912 0.137; H 0.019 -2.379 -0.849; H 0.847 -2.267 0.714; H -0.911 -2.259 0.648; O -0.320 0.934 -1.390; C -0.295 2.293 -1.376; C 0.013 3.014 -0.157; H 0.020 4.093 -0.203; C 0.289 2.431 1.018; O 0.330 1.108 1.272; C 0.600 3.239 2.248; F 0.562 4.554 2.018; F -0.272 2.975 3.231; F 1.820 2.948 2.721; C -0.562 2.944 -2.512; F -0.571 4.255 -2.629; F -0.847 2.360 -3.651"}}, {"species": "CH3F", "spin_in_ωB97M-V": "singlet", "in_PBE0-D3(BJ)": {"bond_lengths_Å": {"C–H": [1.09], "C–F": [1.38]}, "atoms_Å": "C 0.000 0.000 0.000; H 0.364 0.997 0.251; H -1.012 0.064 -0.404; H 0.664 -0.466 -0.730; F -0.021 -0.770 1.142"}}], "relaxed_again_in_plane_waves": {"method": "From the same search, relaxed in rev-vdW-DF2 with the spin held, and with vibrations by finite differences. Its entropy is harmonic, at 1 bar, with softer modes raised to 50 cm⁻¹.", "species": [{"species": "Al(hfac)(CH3)2", "in_rev-vdW-DF2": {"spin": "singlet", "entropy_at_298_K_J_per_mol_K": 584, "wavenumbers_cm⁻¹_(imaginary_as_negative)": "14 17 33 55 72 79 92 106 119 134 145 209 218 244 264 268 297 309 344 377 490 490 505 506 560 579 595 602 607 647 667 711 714 716 718 756 792 814 941 1087 1102 1105 1120 1132 1150 1199 1200 1212 1312 1400 1405 1409 1410 1466 1536 1615 2929 2931 2999 3000 3001 3001 3169"}}]}, "notes_on_the_results": {"doubts": ["The total lacks Al(hfac)(CH3)2 → Al(CF2C(O)CHC(CF3)O)(CH3) + CH3F, which has no rate but may be faster.", "The total lacks Al(hfac)(CH3)2 → Al(hfac)(CH2) + CH4, which has no rate but may be faster.", "In ωB97M-V the broken-symmetry singlet of Al(hfac)(CH2) is only 0 kJ/mol higher, which is too little to be sure of its spin."]}, "run_times": ["search over shapes, conformers and spins, with the learned potential OrbMol-v2, 10 runs (4 to 23 atoms): 13 to 105 s each on 4 vCPUs (AMD EPYC, Intel Xeon).", "rev-vdW-DF2 relaxations and vibrations in plane waves, in the DFT code (23 atoms): 1,246 s on 16 vCPUs (AMD EPYC).", "single points in four functionals in plane waves, in the DFT code, 5 runs (18 to 23 atoms): 93 to 244 s each on 16 vCPUs (AMD EPYC).", "PBE0-D3(BJ) relaxations and vibrations, in the DFT code (23 atoms): 259 s on 16 vCPUs (Intel Xeon).", "single points in four functionals, with PBE0's charges and bond orders, in the DFT code (23 atoms): 84 s on 16 vCPUs (AMD EPYC).", "survey of the ways to fall apart, with the learned potential OrbMol-v2 (23 atoms): 99 s on 4 vCPUs (Intel Xeon).", "CCSD(T) in a triple-zeta basis, and MP2 in a quadruple-zeta one, in the DFT code, 4 runs (14 to 23 atoms): 34 to 76 s each on one H200.", "PBE0-D3(BJ) relaxations and vibrations, in the DFT code, 5 runs (14 to 19 atoms): 176 to 796 s each on 8 vCPUs (AMD EPYC).", "single points in four functionals, with PBE0's charges and bond orders, in the DFT code, 5 runs (14 to 19 atoms): 72 to 316 s each on 8 vCPUs (AMD EPYC).", "single points in four functionals in plane waves, in the DFT code, in which at least one calculation stopped for want of memory, 3 runs (18 to 19 atoms): 112 to 120 s each on 8 vCPUs (AMD EPYC).", "PBE0-D3(BJ) relaxations and vibrations, in the DFT code, 4 runs (4 to 9 atoms): 8 to 74 s each on 4 vCPUs (AMD EPYC).", "single points in four functionals, with PBE0's charges and bond orders, in the DFT code, 4 runs (4 to 9 atoms): 8 to 34 s each on 4 vCPUs (AMD EPYC).", "CCSD(T) in a triple-zeta basis, and MP2 in a quadruple-zeta one, in the DFT code, 3 runs (4 to 5 atoms): 4 to 5 s each on 4 vCPUs (AMD EPYC).", "single points in four functionals in plane waves, in the DFT code, 5 runs (4 to 14 atoms): 61 to 143 s each on 8 vCPUs (AMD EPYC).", "CCSD(T) in a triple-zeta basis, and MP2 in a quadruple-zeta one, in the DFT code (9 atoms): 23 s on 8 vCPUs (AMD EPYC).", "search for a saddle point, with the learned potential OrbMol-v2, 4 runs (23 atoms): 290 to 599 s each on 4 vCPUs (AMD EPYC, Intel Xeon).", "CCSD(T), not tried on CPUs once it had given no value on a GPU: 2 s on 4 vCPUs (Intel Xeon).", "PBE0-D3(BJ) saddle search and vibrations, in the DFT code (23 atoms): 1,405 s on 16 vCPUs (AMD EPYC).", "ωB97M-V saddle search, relaxations and vibrations, in the DFT code (23 atoms): 437 s on 16 vCPUs (AMD EPYC)."]}